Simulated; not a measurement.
{"formula": "GaS2", "space_group": "P-1", "property": "effective masses", "method": {"name": "r²SCAN+rVV10 without spin–orbit coupling or phonons, as the bare bands' conductivity masses, averaged over each edge's carriers at 300 K", "program": "The DFT code and BoltzTraP2 26.3.1", "known_error": "In our tests against HSE06 with spin–orbit coupling, r²SCAN's mean masses were 8% off for the electrons of 12 semiconductors and 13% off for the holes of nine, which were mostly too light."}, "notes": ["A carrier's mass is the harmonic mean over directions.", "The distance to the next band is the least at one k-point, among the states within 0.1 eV of the edge.", "Coordinates of k are in the reciprocal axes of the conventional cell.", "The remaining notes are on the crystal's structure and ground state.", "The gap in r²SCAN+rVV10 is typically 20 to 30% too narrow, by our tests."], "values": {"electron_mass_mₑ": 0.43, "electron_masses_by_direction_mₑ": {"along a": 0.21, "at 36° from b": 0.65, "at 36° from the normal to the ab plane": 1.9}, "electron_mass_within_layers_mₑ": 0.34, "electron_density_of_states_mass_mₑ": 0.58, "effective_density_of_conduction_states_at_300_K_per_cm3": 1.1e+19, "conduction_bottom_at": "zone-boundary point k = (0, 0.5, 0)", "distance_to_the_next_conduction_band_eV": 0.89, "hole_mass_mₑ": 2.8, "hole_masses_by_direction_mₑ": {"at 6° from a": 1.7, "at 18° from the normal to the ab plane": 3.4, "at 22° from b": 5.3}, "hole_mass_within_layers_mₑ": 2.4, "hole_density_of_states_mass_mₑ": 5.0, "effective_density_of_valence_states_at_300_K_per_cm3": 2.8e+20, "valence_top_at": "near k = (0.1, 0.29, 0.02)", "distance_to_the_next_valence_band_eV": 1.55}, "structure": {"cell": {"a": 3.68, "b": 5.008, "c": 7.489, "alpha": 101.25, "beta": 96.86, "gamma": 96.01}, "sites": [["Ga", "2i", 0.21, 0.4938, 0.3301], ["S", "2i", 0.1502, 0.6793, 0.0863], ["S", "2i", 0.3166, 0.775, 0.6267]], "relaxed_in": "r²SCAN+rVV10", "starting_structure": "a calculated one from the Alexandria database"}, "ground_state": {"method": "r²SCAN+rVV10", "program": "dft", "energy_above_hull_meV_per_atom": 118, "magnetic_order": "none"}, "run_times": {"this_property": ["r²SCAN+rVV10 single point with band energies, 5 runs (6 atoms, 72 k-points): from 4 s to 6 s (both of those: bands at 320 k-points) on 16 vCPUs (AMD EPYC), summing to 28 s.", "r²SCAN+rVV10 single point with band energies (6 atoms, 72 k-points, bands at 1 k-point): 6 s on 4 vCPUs (AMD EPYC).", "BoltzTraP2, band interpolation and Boltzmann transport (6 atoms, 2 bands, 723 irreducible k-points): 14 s on 4 vCPUs (Intel Xeon).", "Together these used 8.8 vCPU-minutes."]}}